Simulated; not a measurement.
{"formula": "Mo4Ni2C", "space_group": "Fd-3m", "property": "optical response and colour of a metal", "method": {"name": "r²SCAN", "program": "dft", "known_error": "In our tests on 21 metals, its reflectance near 633 nm missed the measured one by 4 percentage points in the median, but by 19 to 28 in copper, TiN and AuAl₂, and in an earlier test by 38 in VN."}, "notes": ["The spectrum is that of independent particles, without local fields or spin–orbit coupling. The free electrons' damping isn't calculated, but taken as 0.1 eV. The transitions between bands are smeared by 0.1 eV, and their lifetimes, which would smooth peaks and dips, are left out.", "A reflectance is a flat surface's at normal incidence, and the colour is that of its mirror reflection in daylight. They and ε are means over polarisations. The film is free-standing and has that mean ε, and the sunlight is AM1.5G. The sphere is far smaller than the wavelength, and a value for a range is a mean over photon energy. The dip is the lowest clear local minimum from 390 to 750 nm, and its place is only rough.", "The lowest plasmon is taken as the first energy at which ε₁ rises through zero with an ε₂ under 2, or under 5 if that zero is sharp. The strongest peak of energy loss can lie far higher. Over 8 eV ε₁ often grazes zero, so the plasmon can be many eV wide, and another zero could have counted. Its energy hasn't been tested against measurement."], "structure": {"origin_choice": 2, "cell": {"a": 11.235}, "sites": [["Mo", "16c", 0, 0, 0], ["Mo", "48f", 0.4353, 0.125, 0.125], ["Ni", "32e", 0.2073, 0.2073, 0.2073], ["C", "16d", 0.5, 0.5, 0.5]], "relaxed_in": "r²SCAN", "starting_structure": "a calculated one from the Materials Project"}, "values": {"unscreened_plasma_energy_of_free_electrons_eV": 3.67, "lowest_plasmon_eV": 23.04, "interband_onset_eV": null, "reflectance_percent": {"450 nm": 57, "550 nm": 60, "633 nm": 62, "650 nm": 63}, "permittivity_at_633_nm": {"ε1": -1.1, "ε2": 33}, "dip_in_reflectance": {"wavelength_nm": 460, "reflectance_percent": 57}, "interband_ε2": {"0.5 eV": 59, "0.75 eV": 60, "1 eV": 47, "1.25 eV": 44, "1.5 eV": 46, "2 eV": 32, "3 eV": 26, "5 eV": 11}, "plasmonic_quality_−ε1/ε2_at_633_nm": 0.03, "colour_CIELAB": {"L*": 82, "a*": 1, "b*": 2, "C*": 3}, "sunlight_absorbed_by_an_opaque_piece_percent": 37, "daylight_through_a_10_nm_film_percent": 14, "absorption_of_a_small_sphere_in_water_um2_per_um3": {"400 to 700 nm": 9.1, "700 to 1350 nm": 3.0}, "mean_interband_ε2_from_800_to_2500_nm": 51}, "ground_state": {"method": "r²SCAN", "program": "dft", "energy_above_hull_meV_per_atom": 0, "magnetic_order": "none"}, "notes_on_the_results": {"notes": ["The DFT code found the electrons' ground state again for the spectrum, with its own PAW datasets, at the structure that an earlier build had relaxed. The spectrum's ε₁ includes, at each photon energy, the part from the empty bands above those that are summed, and from the atoms' cores where their datasets allow that.", "The mean ε₁ first rises through zero at 0.63 eV, but with an ε₂ of 65 that is too damped to count as a plasmon. The lowest zero that is sharp, or has little loss, is the plasmon at 23.04 eV.", "The mean ε₂ of the transitions between bands is already over 1 at 0.3 eV, the lowest energy that is looked at, so no onset is given. A clear window, in which it stays under 1 just above the plasmon, is looked for only where the plasmon lies under 5 eV.", "The absorption of a small sphere of it in water has no strong, clear peak between 0.5 and 5 eV, but rises to 44 μm² per μm³ by 5 eV. The sphere's plasmon needs ε₁ near −3.5 and a small ε₂.", "ε₁ only grazes zero at the plasmon of 23.04 eV, so a small change in ε₁ would remove that crossing. At energies just above the plasmon it stays under 0.02, and it turns negative again at 23.20 eV. Its widest positive stretch after that is from 23.30 eV to 23.49 eV."]}, "run_times": {"this_property": ["r²SCAN single point with independent-particle optics (28 atoms, 6×6×6 k-mesh, 235 empty bands, k·p interpolation between the k-points): 39 s on 16 vCPUs (Intel Xeon)."]}}